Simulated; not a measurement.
{"formula": "Sc2IrGa5", "space_group": "I4/mmm", "property": "plasma frequency and Fermi velocity", "method": {"name": "r²SCAN", "program": "The DFT code and BoltzTraP2 26.3.1", "known_error": "In our tests on 28 metals, its plasma frequencies missed the measured ones by 13% in the median and were mostly too high, most of all in the magnets Fe and FeSn, at 1.7 and 2.6 times the measured."}, "notes": ["BoltzTraP2 interpolated the bands from 349 irreducible k-points. The sums over the Fermi surface are at 300 K, without spin–orbit coupling. The plasma frequency is Drude's, unscreened. All electrons are taken to have one mean free path λ, which isn't calculated. Correlations that make electrons heavier are left out."], "values": {"plasma_frequency_eV": 5.74, "rms_fermi_velocity_1e5_m_per_s": 6.95, "resistivity_times_mean_free_path_1e-16_ohm_m2": 11.0, "lowest_plasma_frequency_eV": 5.33, "highest_plasma_frequency_eV": 5.94, "resistivity_times_mean_free_path_along_best_axis_1e-16_ohm_m2": 10.4, "resistivity_times_mean_free_path_along_worst_axis_1e-16_ohm_m2": 12.5}, "structure": {"cell": {"a": 5.654, "c": 8.107}, "sites": [["Sc", "4c", 0, 0.5, 0], ["Ir", "2a", 0, 0, 0], ["Ga", "2b", 0, 0, 0.5], ["Ga", "8f", 0.25, 0.25, 0.25]], "relaxed_in": "r²SCAN", "starting_structure": "a calculated one from the Alexandria database"}, "ground_state": {"method": "r²SCAN", "program": "dft", "energy_above_hull_meV_per_atom": 129, "magnetic_order": "none"}, "notes_on_the_results": {"notes": ["The plasma frequency is 5.94 eV in the ab plane and 5.33 along c, with a root mean square of 5.74. On their own k-mesh, these sums have 0.42 states per eV and atom at the Fermi level.", "The resistivity times λ is 10.4 × 10⁻¹⁶ Ω m² in the ab plane and 12.5 along c, with a harmonic mean of 11.0."]}, "run_times": {"this_property": ["r²SCAN single point with band energies, 2 runs (8 atoms, 7×7×7 k-mesh): 15 s (bands at 59 k-points) and 23 s (bands at 153 k-points) on 4 vCPUs (Intel Xeon).", "r²SCAN single point with band energies, 3 runs (8 atoms, 7×7×7 k-mesh): from 12 s (bands at 349 k-points) to 29 s (bands at 320 k-points) on 16 vCPUs (Intel Xeon), summing to 56 s.", "BoltzTraP2, band interpolation and Boltzmann transport, 3 runs (8 atoms, 5 bands): from 8 s (153 irreducible k-points) to 11 s (59 irreducible k-points) on 4 vCPUs (AMD EPYC), summing to 28 s.", "Together these used 19 vCPU-minutes."]}}